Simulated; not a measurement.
{"formula": "SnSb2Te4", "space_group": "R-3m", "property": "Seebeck coefficient against doping and temperature", "of": {"carriers": "holes"}, "method": {"name": "Boltzmann equation at a constant relaxation time, on HSE06's bands with spin–orbit coupling, as our own script fitted them to its levels and r²SCAN's", "program": "The DFT code and BoltzTraP2 26.3.1", "known_error": "In our tests on five undoped semimetals at 300 K, it had the wrong sign in two, and missed the measured coefficients by 8 to 79 μV/K, while it gave another, Fe₂VAl, a false gap of about 1 eV. In later tests with the DFT code on ScAs and WSi₂, whose bands overlap by over 1 eV, it had the right signs, and missed their small coefficients by up to 7 μV/K. In our tests on 16 doped crystals with gaps under 1 eV in r²SCAN, it missed 66 measured coefficients by 20 μV/K in the median, and nine in ten by under 70."}, "notes": ["BoltzTraP2 interpolated the bands from 338 k-points that symmetry leaves distinct, and misses further points near the edges by about 6 meV.", "Each mass is that of one parabolic band with as many holes and the same conductivity or Seebeck coefficient. Those are of the holes alone, and count the undoped crystal's own among them.", "The values without an axis are for grains of all orientations side by side.", "While one sign of carrier conducts, the coefficient depends on how the relaxation time changes with energy, and not on its length. The second set of values has scattering in proportion to the density of states, which in doped crystals missed measurements by more, nearly always falling short, and sometimes had the wrong sign.", "The highest power factor is sought among the dopings of 10¹⁷ to 10²¹ per cm³ that give the coefficient the carriers' own sign, and leave the Fermi level within 0.5 eV of the gap.", "Doping only moves the Fermi level in the static crystal's bands, which is crude at 10²¹ per cm³. Phonon drag and polarons are left out, and whether the crystal can be so doped or so heated isn't calculated.", "The remaining notes are on the crystal's structure and ground state.", "Without spin–orbit coupling, a narrow gap in r²SCAN+rVV10 of a compound of Sb, Te, Hg or Tl can be too wide as well as too narrow.", "With spin–orbit coupling a gap in r²SCAN+rVV10 is usually too narrow, so it needn't be nearer the real one than the gap without."], "caution": "Some of these results are doubtful; see the notes after them.", "values": {"net_doping_per_cm3": [1e+18, 1e+19, 1e+20, 1e+21], "seebeck_coefficient_microvolt_per_K": {"300 K": [233, 184, 127, 31], "600 K": [164, 314, 191, 60], "900 K": [99, 202, 235, 89]}, "seebeck_coefficient_with_scattering_by_density_of_states_microvolt_per_K": {"300 K": [114, 4, 18, -10], "600 K": [30, 77, 21, -2], "900 K": [-4, 24, 46, 8]}, "seebeck_coefficient_by_axis_microvolt_per_K": {"a": {"300 K": [226, 172, 123, 27], "600 K": [128, 298, 185, 55], "900 K": [63, 170, 227, 85]}, "c": {"300 K": [286, 252, 140, 41], "600 K": [390, 378, 212, 70], "900 K": [287, 336, 260, 99]}}, "conductivity_over_relaxation_time_1e18_per_ohm_m_s": {"300 K": [0.27, 1.9, 16, 84], "600 K": [0.58, 1.6, 13, 79], "900 K": [2.2, 2.5, 11, 71]}, "conductivity_over_relaxation_time_by_axis_1e18_per_ohm_m_s": {"a": {"300 K": [0.36, 2.4, 19, 90], "600 K": [0.76, 2.0, 16, 85], "900 K": [2.7, 3.1, 13, 77]}, "c": {"300 K": [0.085, 0.83, 11, 72], "600 K": [0.24, 0.95, 9.3, 67], "900 K": [1.0, 1.4, 8.1, 60]}}, "undoped_seebeck_coefficient_microvolt_per_K": {"300 K": 7, "600 K": 81, "900 K": 84}, "undoped_seebeck_coefficient_with_scattering_by_density_of_states_microvolt_per_K": {"300 K": 43, "600 K": 1, "900 K": -8}, "undoped_seebeck_coefficient_by_axis_microvolt_per_K": {"a": {"300 K": -7, "600 K": 45, "900 K": 49}, "c": {"300 K": 184, "600 K": 348, "900 K": 278}}, "undoped_conductivity_over_relaxation_time_1e18_per_ohm_m_s": {"300 K": 0.042, "600 K": 0.55, "900 K": 2.1}, "undoped_conductivity_over_relaxation_time_by_axis_1e18_per_ohm_m_s": {"a": {"300 K": 0.058, "600 K": 0.73, "900 K": 2.7}, "c": {"300 K": 0.0096, "600 K": 0.2, "900 K": 1.0}}, "undoped_carriers_of_each_sign_per_cm3": {"300 K": 7.2e+16, "600 K": 1.8e+18, "900 K": 9.7e+18}, "fermi_level_below_the_valence_band_top_eV": {"300 K": [0.02, 0.11, 0.21, 0.41], "600 K": [-0.05, 0.03, 0.17, 0.39], "900 K": [-0.08, -0.04, 0.11, 0.37]}, "conductivity_mass_in_electron_masses": {"300 K": [0.11, 0.15, 0.18, 0.33], "600 K": [0.17, 0.18, 0.21, 0.36], "900 K": [0.23, 0.24, 0.26, 0.4]}, "seebeck_mass_in_electron_masses": {"300 K": [0.13, 0.39, 1.0, 1.0], "600 K": [0.59, 0.69, 0.96, 1.0], "900 K": [0.88, 0.9, 0.98, 1.0]}, "highest_power_factor_over_relaxation_time_1e10_W_per_m_K2_s": {"300 K": 26, "600 K": 52, "900 K": 76}, "doping_at_that_power_factor_per_cm3": {"300 K": 1e+20, "600 K": 2e+20, "900 K": 3e+20}, "seebeck_coefficient_at_that_power_factor_microvolt_per_K": {"300 K": 125, "600 K": 155, "900 K": 163}, "gap_of_these_bands_eV": 0.12}, "structure": {"cell": {"a": 4.337, "c": 41.917}, "sites": [["Sn", "3a", 0, 0, 0], ["Sb", "6c", 0, 0, 0.4254], ["Te", "6c", 0, 0, 0.1317], ["Te", "6c", 0, 0, 0.2884]], "relaxed_in": "r²SCAN+rVV10", "starting_structure": "a calculated one from the Materials Project"}, "ground_state": {"method": "r²SCAN+rVV10", "program": "dft", "energy_above_hull_meV_per_atom": 1, "magnetic_order": "none"}, "notes_on_the_results": {"notes": ["The bands are r²SCAN's, corrected by a fit to HSE06's own levels at 53 k-points. Near the edges the fit misses a point that is left out of it by about 10 meV, on average.", "The bands have a gap of 0.12 eV, against next to no gap or overlap in r²SCAN with spin–orbit coupling. A narrow gap or an overlap can change much with the method, and these results with it. HSE06 was made self-consistent on a thin k-mesh, which can widen a narrow gap by about 0.05 eV.", "Within 0.3 eV of their top, the valence bands have maxima at the zone-boundary point k = (0, 0, 1.5) (one valley) and at a point near k = (0.17, 0, 0.85) (6 valleys, 0.16 eV lower). Here k is in the reciprocal axes of the conventional cell. Valleys with a barrier of under 15 meV between them count as one.", "The undoped crystal's own electrons and holes change the coefficient by 10 μV/K or more up to 10¹⁹ per cm³ at 600 K and up to 10¹⁹ at 900 K, and the second set's often at heavier doping and lower temperature too. Those values hang on the gap, and on giving electrons and holes the same relaxation time.", "The undoped values hang on the gap, and the coefficient above all on the assumption that electrons and holes have the same relaxation time. At 900 K the two sets disagree even in its sign, so the bands alone don't settle it. At 300 K they hold only for a perfect crystal, since a real one's defects can outnumber so few carriers."]}, "run_times": {"this_property": ["r²SCAN single point, 2 runs (7 atoms): 8 s (49 k-points) and 12 s (196 k-points) on 4 vCPUs (Intel Xeon).", "r²SCAN single point with band energies, 2 runs (7 atoms, 98 k-points): 5 s (bands at 54 k-points) and 11 s (bands at 90 k-points) on 16 vCPUs.", "r²SCAN single point with band energies (7 atoms, 98 k-points, bands at 29 k-points): 6 s on 4 vCPUs (Intel Xeon 6975P-C).", "r²SCAN+SOC single point with band energies, 7 runs (7 atoms, 100 k-points): from 13 s (bands at 14 k-points) to 28 s (bands at 79 k-points) on 16 vCPUs (AMD EPYC), summing to 2.4 min.", "r²SCAN+SOC single point with band energies (7 atoms, 100 k-points, bands at 4 k-points): 20 s on 4 vCPUs (AMD EPYC).", "Gaussian-process model of a hybrid's correction to the bands, 4 runs: 1 to 2 s each on 4 vCPUs (AMD EPYC), summing to 7 s.", "HSE06+SOC single point with band energies, 3 runs (7 atoms, 16 k-points, light settings): from 99 s (bands at 15 k-points) to 1.8 min (bands at 19 k-points) on 16 vCPUs (AMD EPYC), summing to 5.3 min.", "BoltzTraP2, band interpolation and Boltzmann transport (7 atoms, 7 bands, 338 irreducible k-points): 10 s on 4 vCPUs (AMD EPYC).", "BoltzTraP2, band interpolation and search for valleys (7 atoms, 7 bands, 338 irreducible k-points): 8 s on 4 vCPUs (AMD EPYC).", "Together these used 2.2 vCPU-hours."]}}